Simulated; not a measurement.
{"formula": "Tl3Pu2TiTe6", "space_group": "C2/m", "property": "band gap", "method": {"name": "HSE06, without phonons or spin–orbit coupling", "program": "dft", "known_error": "We have no test on such magnets, and in our tests on four magnetic dioxides of actinides HSE06 missed the measured gap by 0.3 eV on average."}, "notes": ["The least direct gap is taken within one spin.", "Spin–orbit coupling, which is left out, may narrow or close this gap.", "In our tests on 202 insulators with thallium, it took 0.15 eV off the gap in the median, and up to 1.0.", "HSE06 can hold up moments and open a false gap in a compound that is really a metal, as many with one d electron or a mixed valence are.", "HSE06 with spin–orbit coupling isn't set up here for magnets.", "Coordinates of k are in the reciprocal axes of the conventional cell.", "The remaining notes are on the crystal's structure and ground state.", "A partly filled 5f shell has several states in r²SCAN, and a calculation can end in one that is up to 0.1 eV per atom above the lowest, with another gap and another ranking of the magnetic orders.", "r²SCAN+rVV10 can choose the wrong magnetic order, or give one to a crystal that really has none."], "caution": "The crystal's structure or ground state is in some doubt; see the notes after the results.", "values": {"band_gap_eV": 0.78, "gap_type": "between opposite spins", "valence_top_at": "zone-boundary point k = (0, 0, 0.5)", "conduction_bottom_at": "zone-boundary point k = (0, 1, 0.5)", "least_direct_gap_eV": 1.07, "least_direct_gap_at": "zone-boundary point k = (0, 0, 0.5)", "band_gap_with_spin_orbit_eV": null}, "structure": {"cell": {"a": 7.581, "b": 13.209, "c": 8.398, "beta": 107.92}, "sites": [["Tl", "2a", 0, 0, 0], ["Tl", "4g", 0, 0.3231, 0], ["Pu", "4h", 0, 0.1634, 0.5], ["Ti", "2d", 0, 0.5, 0.5], ["Te", "4i", 0.264, 0, 0.7204], ["Te", "8j", 0.2228, 0.3454, 0.7074]], "relaxed_in": "r²SCAN+rVV10", "starting_structure": "a calculated one from the Alexandria database"}, "ground_state": {"method": "r²SCAN+rVV10", "program": "dft", "energy_above_hull_meV_per_atom": 23, "band_gap_eV": 0.16, "band_gap_with_spin_orbit_eV": 0.0, "magnetic_order": "ferromagnetic"}, "notes_on_the_results": {"notes": ["The valence top is in the minority spin, and the conduction bottom in the other.", "The remaining notes are on the crystal's structure and ground state.", "The ground state's moments on plutonium are the spins alone, without the orbital moments that spin–orbit coupling brings. The real moments on plutonium, and their order, may be quite different, or they may vanish.", "Calculated moments can open a gap as narrow as this crystal's in one that is really a metal, as r²SCAN's do in TaSe₂, though a real gap may also be wider."]}, "run_times": {"this_property": ["HSE06 single point with band energies, 2 runs (12 atoms, 3×3×3 k-mesh, bands at 9 k-points, spin-polarised): 14 to 33 min each on 16 vCPUs (Intel Xeon).", "PBEsol+U single point, 2 runs (12 atoms, 8 k-points, spin-polarised): 1.7 to 8.2 min each on 4 vCPUs (Intel Xeon).", "PBEsol+U search for the lowest filling of the orbitals (12 atoms, 8 k-points, spin-polarised, light settings): 8.9 min on 4 vCPUs (Intel Xeon).", "Together these used 14 vCPU-hours."]}}